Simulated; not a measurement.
{"formula": "YScNi2Al", "space_group": "Imm2", "property": "optical response and colour of a metal", "method": {"name": "r²SCAN", "program": "dft", "known_error": "In our tests on 21 metals, its reflectance near 633 nm missed the measured one by 4 percentage points in the median, but by 19 to 28 in copper, TiN and AuAl₂, and in an earlier test by 38 in VN."}, "notes": ["The spectrum is that of independent particles, without local fields or spin–orbit coupling. The free electrons' damping isn't calculated, but taken as 0.1 eV. The transitions between bands are smeared by 0.1 eV, and their lifetimes, which would smooth peaks and dips, are left out.", "A reflectance is a flat surface's at normal incidence, and the colour is that of its mirror reflection in daylight. They and ε are means over polarisations. The film is free-standing and has that mean ε, and the sunlight is AM1.5G. The sphere is far smaller than the wavelength, and a value for a range is a mean over photon energy.", "The lowest plasmon is taken as the first energy at which ε₁ rises through zero with an ε₂ under 2, or under 5 if that zero is sharp. The strongest peak of energy loss can lie far higher. Over 8 eV ε₁ often grazes zero, so the plasmon can be many eV wide, and another zero could have counted. Its energy hasn't been tested against measurement."], "values": {"unscreened_plasma_energy_of_free_electrons_eV": 3.92, "least_unscreened_plasma_energy_over_polarisations_eV": 2.5, "polarisation_of_plasmon_and_onset": "along a", "lowest_plasmon_eV": 14.04, "interband_onset_eV": null, "reflectance_percent": {"450 nm": 49, "550 nm": 51, "633 nm": 52, "650 nm": 54}, "permittivity_at_633_nm": {"ε1": -2.6, "ε2": 17}, "interband_ε2": {"0.5 eV": 67, "0.75 eV": 45, "1 eV": 30, "1.25 eV": 25, "1.5 eV": 20, "2 eV": 16, "3 eV": 13, "5 eV": 5.8}, "plasmonic_quality_−ε1/ε2_at_633_nm": 0.16, "colour_CIELAB": {"L*": 77, "a*": -1, "b*": 1, "C*": 2}, "sunlight_absorbed_by_an_opaque_piece_percent": 40, "daylight_through_a_10_nm_film_percent": 28, "width_of_hyperbolic_range_eV": 0.0, "absorption_of_a_small_sphere_in_water_um2_per_um3": {"400 to 700 nm": 18, "700 to 1350 nm": 6.0}, "mean_interband_ε2_from_800_to_2500_nm": 34}, "structure": {"cell": {"a": 4.122, "b": 5.252, "c": 8.025}, "sites": [["Y", "2a", 0, 0, 0], ["Sc", "2a", 0, 0, 0.4063], ["Ni", "4d", 0, 0.2676, 0.703], ["Al", "2b", 0, 0.5, 0.2022]], "relaxed_in": "r²SCAN", "starting_structure": "a calculated one from the Open Quantum Materials Database"}, "ground_state": {"method": "r²SCAN", "program": "dft", "energy_above_hull_meV_per_atom": 20, "magnetic_order": "none"}, "notes_on_the_results": {"notes": ["The free electrons' plasma energy is 3.92 eV (5.2 along a, 2.5 along b and 3.6 along c). The plasmon is given for light polarised along a, where the crystal conducts best. That polarisation's ε₁ first rises through zero at 2.07 eV, but with an ε₂ of 9.0 that is too damped to count as a plasmon. The lowest zero that is sharp, or has little loss, is the plasmon at 14.04 eV.", "For light polarised along a, the ε₂ of the transitions between bands is already over 1 at 0.3 eV, the lowest energy that is looked at, so no onset is given. A clear window, in which it stays under 1 just above the plasmon, is looked for only where the plasmon lies under 5 eV.", "At 633 nm, by axis, ε is −2.3 + 8.5i along a, −5.7 + 27i along b and 0.17 + 14i along c. Depending on the polarisation, it reflects 46% along a, 63% along b and 48% along c, a contrast of 16 points by the unrounded values.", "The absorption of a small sphere of it in water has no strong, clear peak between 0.5 and 5 eV, but rises to 80 μm² per μm³ by 5 eV. The sphere's plasmon needs ε₁ near −3.5 and a small ε₂.", "From 0.31 eV to 1.76 eV, ε₁ is negative for one polarisation and positive for another, and that is the widest of several such stretches. But to count as hyperbolic it has to be larger in size than ε₂ in both, and no such range is 0.05 eV wide. Within that stretch it comes nearest at 1.24 eV, where ε is −18 + 21i along a, 5.9 + 32i along b and −11 + 25i along c."]}, "run_times": {"this_property": ["r²SCAN single point with independent-particle optics (5 atoms, 768 k-points, 384-point k-mesh for the optics, 79 bands, k·p interpolation between the k-points): 73 s on 4 vCPUs (Intel Xeon)."]}}